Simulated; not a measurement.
{"formula": "Mg2Cu3P", "space_group": "P6_3/mmc", "property": "orbital make-up of the electronic states", "method": {"name": "r²SCAN, with Löwdin's projections of the states", "program": "our DFT code", "known_error": "In our tests on 61 crystals, our DFT code and VASP agreed within 0.05 eV on a centre and 1 point on a share nine times in ten, but another choice of orbitals often changes a share by 10 to 60% of itself, and typically moves a centre by 0.1 eV, or by 0.3 for an early metal's d and 0.7 for a metal's p."}, "notes": ["Our DFT code projects the states on free atoms' orbitals, made orthogonal by Löwdin's method, and our own script averages over energy, so counts and shares are approximate.", "A shell's centre is the mean energy of the middle 80% of its filled states, over all its element's atoms, and its marks are the means around their 10% and 90% points. Its count includes its share of the bonds, so a formally empty shell has one too.", "Energies are from the Fermi level, and states are counted down to −12 eV, or −17 for P 3p. A shell may have gaps between its marks, so its centre is a mean and needn't be a level. Weight in a distant band can pull a mark far out, and the centre too.", "Densities of states are of both spins, and are converged to about 5%, except beside narrow peaks and in dips. Those at the Fermi level are averaged over about 0.1 eV, so beside a steep edge they take in its tail."], "caution": "Some of these results are doubtful; see the notes after them.", "structure": {"cell": {"a": 4.979, "c": 7.728}, "sites": [["Mg", "4f", "1/3", "2/3", 0.0632], ["Cu", "6h", 0.8308, 0.6616, 0.25], ["P", "2a", 0, 0, 0]], "relaxed_in": "r²SCAN", "starting_structure": "a calculated one from the Alexandria database"}, "values": {"filled_shells": {"Cu 3d": {"electrons_per_atom": 9.8, "centre_eV": -3.91, "lower_mark_eV": -5.2, "upper_mark_eV": -2.7}, "P 3p": {"electrons_per_atom": 4.5, "centre_eV": -4.86, "lower_mark_eV": -7.7, "upper_mark_eV": -1.3}}, "states_at_the_fermi_level_per_eV_per_atom": 0.18, "mean_states_per_eV_per_atom_in_ranges_from_the_fermi_level": {"−1.5 to 0 eV": 0.23, "−0.3 to 0 eV": 0.15, "0 to 0.3 eV": 0.18, "0 to 1.5 eV": 0.28}, "shares_at_the_fermi_level_percent": {"P 3p": 16, "Cu 3d": 15, "the rest": 70}, "states_at_the_fermi_level_per_eV_per_atom_of_its_element": {"Cu 3d": 0.053, "P 3p": 0.17}}, "ground_state": {"method": "r²SCAN", "program": "our DFT code", "energy_above_hull_meV_per_atom": 118, "magnetic_order": "none"}, "notes_on_the_results": {"notes": ["Within 1.5 eV of the Fermi level the density of states, per eV and atom and averaged over about 0.1 eV, is highest (0.37) at +0.75 eV. Within 1.5 eV of the Fermi level it is lowest (0.14) at −0.20 eV.", "The rest of the states lies in shells that aren't named, such as most elements' outer s, or in no orbital, as between the atoms. At the Fermi level it is so large that the named shells are a poor description. Most metals' empty p shells aren't projected on, so their neighbours' counts and shares take in part of that weight."]}, "run_times": {"this_property": ["Our DFT code, r²SCAN single point with density of states (12 atoms, 320 k-points, 2,025-point k-mesh for the density of states): 19 s on 16 vCPUs (Intel Xeon)."]}}